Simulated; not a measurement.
{"formula": "CeNiRuGe2", "space_group": "P4/nmm", "property": "relaxed structure and formation energy", "method": {"name": "r²SCAN", "program": "dft", "known_error": "On alloys and other crystals with few anions or none in our tests, it missed measured formation enthalpies by 0.05 eV per atom and volumes by 1.5% on average. Its competing phases and elements may have used any of our builds. Put on one zero, their energies agreed within 0.13 meV per atom in nine of ten, but about one magnetic run in fifty ended in another state."}, "notes": ["A learned potential took the relaxation's first steps, and DFT finished it. No distortion of lower symmetry was looked for, except any that an order of spins or orbitals brings, so the crystal may be unstable against one.", "The hull is built from a list of measured and predicted phases of these elements, in the same method. Most of those were relaxed by a learned potential and then loosely by DFT, which in a few left the potential's cell as it was.", "In our tests the cohesive energies of 22 transition metals missed by 0.4 eV per atom on average, and a compound carries its elements' errors in proportion.", "The states at the Fermi level are averaged over about 0.1 eV.", "A label such as Ge1 counts that element's sites, in the structure's order.", "The formation energy is relative to fcc Ce, ferromagnetic fcc Ni, hcp Ru and diamond Ge.", "Our list of phases has no other structure of this formula, so none was compared.", "r²SCAN leaves the 4f electron of trivalent Ce at the Fermi level, which can make an insulator a metal. A partly filled 4f shell has several states in r²SCAN, and a calculation can end in one that is up to 0.1 eV per atom above the lowest.", "r²SCAN can give a metal moments that are too large, or that the real one lacks, and can choose the wrong order.", "The moment on Ce is the spin alone, without the orbital moment, which opposes the spin and is usually larger."], "values": {"formation_energy_eV_per_atom": -0.709, "energy_above_hull_meV_per_atom": 2, "cohesive_energy_eV_per_atom": 5.25, "band_gap_eV": 0.0, "states_at_fermi_level_per_eV_per_atom": 0.62, "unenhanced_sommerfeld_coefficient_mJ_per_K2_per_mol_of_atoms": 1.47, "density_g_per_cm3": 8.62, "volume_Å3_per_atom": 17.14, "magnetic_order": "antiferromagnetic", "kind_of_order_is_decided_in_this_method": true, "net_moment_μB_per_formula_unit": 0.0, "dimensions_of_bonding": 3, "is_polar": false, "nearest_neighbours_Å": {"Ni–Ge": 2.38, "Ru–Ge": 2.46, "Ce–Ge": 3.18}, "neighbours": {"Ce": "8 Ge (4 at 3.18 and 4 at 3.21 Å), 4 Ru at 3.18 Å and 5 Ni (4 at 3.26 and 1 at 3.48 Å) [1 more Ge at 3.61 Å]", "Ni": "5 Ge (1 at 2.38 and 4 at 2.40 Å) and 5 Ce (4 at 3.26 and 1 at 3.48 Å)", "Ru": "4 Ge at 2.46 Å, 4 Ru at 3.01 Å and 4 Ce at 3.18 Å", "Ge1": "4 Ni at 2.40 Å, 4 Ge at 3.01 Å and 4 Ce at 3.18 Å", "Ge2": "1 Ni at 2.38 Å, 4 Ru at 2.46 Å and 4 Ce at 3.21 Å [1 more Ce at 3.61 Å]"}, "shortest_distances_of_other_pairs_Å": {"Ni–Ni": 3.74}, "lowest_mixture_of_other_formulas": [{"formula": "CeNi2Ge2", "space_group": "P4/nmm", "share_of_atoms": 0.5, "formation_energy_eV_per_atom": -0.705, "structure_is_by_analogy": true}, {"formula": "CeRu2Ge2", "space_group": "I4/mmm", "share_of_atoms": 0.5, "formation_energy_eV_per_atom": -0.716, "structure_is_from": "the Materials Project"}], "energy_above_that_mixture_meV_per_atom": 2}, "structure": {"origin_choice": 2, "cell": {"a": 4.255, "c": 9.467}, "sites": [["Ce", "2c", 0.25, 0.25, 0.25], ["Ni", "2c", 0.25, 0.25, 0.6173], ["Ru", "2a", 0.75, 0.25, 0], ["Ge", "2b", 0.75, 0.25, 0.5], ["Ge", "2c", 0.25, 0.25, 0.8692]], "relaxed_in": "r²SCAN", "before_relaxation": {"source": "a guess, made by putting other elements into another crystal's structure, and relaxing or resizing it with learned potentials", "space_group": "P4/nmm", "origin_choice": 2, "cell": {"a": 4.263, "c": 9.475}, "sites": [["Ce", "2c", 0.25, 0.25, 0.2498], ["Ni", "2c", 0.25, 0.25, 0.6175], ["Ru", "2a", 0.75, 0.25, 0], ["Ge", "2b", 0.75, 0.25, 0.5], ["Ge", "2c", 0.25, 0.25, 0.8695]]}}, "notes_on_the_results": {"notes": ["The relaxed crystal is itself among the listed phases, one built by analogy with a form of UCoNiGe₂."]}, "run_times": {"relaxation_and_ground_state": ["The learned potential PET-OMat, first guess at the structure, which DFT may not use (10 atoms): 9 s on 4 vCPUs (AMD EPYC).", "r²SCAN single point, 9 runs: from 6 s (10 atoms, 192 k-points, light settings) to 23 s (10 atoms, 512 k-points, spin-polarised) on 4 vCPUs (AMD EPYC), summing to 2.0 min.", "r²SCAN single point, 5 runs (spin-polarised): from 21 s (20 atoms, 96 k-points, light settings) to 63 s (20 atoms, 256 k-points) on 16 vCPUs (Intel Xeon), summing to 3.4 min.", "r²SCAN relaxation (10 atoms, 216 k-points, spin-polarised, 5 steps): 19 s on 16 vCPUs (Intel Xeon).", "r²SCAN single point with band energies (20 atoms, 256 k-points, bands at 100 k-points, spin-polarised): 31 s on 16 vCPUs (AMD EPYC).", "Together these used 77 vCPU-minutes."]}}